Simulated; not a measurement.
{"formula": "NdRhIn", "space_group": "P-62m", "property": "optical response and colour of a metal", "method": {"name": "r²SCAN", "program": "our DFT code", "known_error": "In our tests on 21 metals, its reflectance near 633 nm missed the measured one by 4 percentage points in the median, but by 19 to 28 in copper, TiN and AuAl₂, and in an earlier test by 38 in VN."}, "notes": ["The spectrum is that of independent particles, without local fields or spin–orbit coupling. The free electrons' damping isn't calculated, but taken as 0.1 eV. The transitions between bands are smeared by 0.1 eV, and their lifetimes, which would smooth peaks and dips, are left out.", "A reflectance is a flat surface's at normal incidence, and the colour is that of its mirror reflection in daylight. They and ε are means over polarisations. The film is free-standing and has that mean ε, and the sunlight is AM1.5G. The sphere is far smaller than the wavelength, and a value for a range is a mean over photon energy. The dip is the lowest clear local minimum from 390 to 750 nm, and its place is only rough.", "The 4f electrons of Nd are held in the core, so every transition from or to them is missing.", "The lowest plasmon is taken as the first energy at which ε₁ rises through zero with an ε₂ under 2, or under 5 if that zero is sharp. The strongest peak of energy loss can lie far higher. Over 8 eV ε₁ often grazes zero, so the plasmon can be many eV wide, and another zero could have counted. Its energy hasn't been tested against measurement.", "The remaining notes are on the crystal's structure and ground state.", "A real form can lie above another if it is made at high pressure or temperature. DFT can also misrank two forms, as r²SCAN puts rutile above anatase, and hcp Co above bcc.", "Nd is calculated as trivalent, with its 4f electrons held in the core, so their moment and levels are left out. Its PAW file is pslibrary's, regenerated with an added f projector that was set by agreement with VASP."], "caution": "The crystal's structure or ground state is in some doubt; see the notes after the results.", "values": {"unscreened_plasma_energy_of_free_electrons_eV": 3.37, "least_unscreened_plasma_energy_over_polarisations_eV": 2.83, "polarisation_of_plasmon_and_onset": "along c", "lowest_plasmon_eV": 12.84, "interband_onset_eV": null, "reflectance_percent": {"450 nm": 57, "550 nm": 52, "633 nm": 49, "650 nm": 48}, "permittivity_at_633_nm": {"ε1": 2.7, "ε2": 17}, "dip_in_reflectance": {"wavelength_nm": 670, "reflectance_percent": 47}, "interband_ε2": {"0.5 eV": 99, "0.75 eV": 58, "1 eV": 32, "1.25 eV": 27, "1.5 eV": 18, "2 eV": 17, "3 eV": 13, "5 eV": 6.1}, "colour_CIELAB": {"L*": 77, "a*": -2, "b*": -5, "C*": 5}, "sunlight_absorbed_by_an_opaque_piece_percent": 41, "daylight_through_a_10_nm_film_percent": 23, "width_of_hyperbolic_range_eV": 0.0, "absorption_of_a_small_sphere_in_water_um2_per_um3": {"400 to 700 nm": 15, "700 to 1350 nm": 6.6}, "mean_interband_ε2_from_800_to_2500_nm": 43}, "structure": {"cell": {"a": 7.597, "c": 4.031}, "sites": [["Nd", "3f", 0.4109, 0, 0], ["Rh", "1a", 0, 0, 0], ["Rh", "2d", "1/3", "2/3", 0.5], ["In", "3g", 0.7501, 0, 0.5]], "relaxed_in": "r²SCAN", "starting_structure": "a calculated one from the Materials Project"}, "ground_state": {"method": "r²SCAN", "program": "our DFT code", "energy_above_hull_meV_per_atom": 6, "magnetic_order_without_4f_moments": "none"}, "notes_on_the_results": {"notes": ["The free electrons' plasma energy is 3.37 eV (2.8 across c and 4.2 along c). The plasmon is given for light polarised along c, where the crystal conducts best. That polarisation's ε₁ first rises through zero at 1.48 eV, but with an ε₂ of 18 that is too damped to count as a plasmon. The lowest zero that is sharp, or has little loss, is the plasmon at 12.84 eV.", "Up to 8 eV, the mean ε₂ of the transitions between bands has a local peak of 21 at 2.4 eV. For light polarised along c, the ε₂ of the transitions between bands is already over 1 at 0.3 eV, the lowest energy that is looked at, so no onset is given. A clear window, in which it stays under 1 just above the plasmon, is looked for only where the plasmon lies under 5 eV.", "At 633 nm, depending on the polarisation, it reflects 46% across c and 53% along c, a contrast of 7 points.", "Between 0.5 and 5 eV, a small sphere of it in water absorbs with its most prominent peak at 1.72 eV, where its cross-section for each volume is 12 μm² per μm³ and ε is −2.7 + 13i for the polarisation that absorbs most. By 5 eV that cross-section has risen further, to 86. The sphere's plasmon needs ε₁ near −3.5 and a small ε₂.", "From 1.48 eV to 1.79 eV, ε₁ is negative for one polarisation and positive for another, and that is the widest of several such stretches. But to count as hyperbolic it has to be larger in size than ε₂ in both, and no such range is 0.05 eV wide. Within that stretch it comes nearest at 1.70 eV, where ε is −3.5 + 13i across c and 4.8 + 18i along c.", "The remaining notes are on the crystal's structure and ground state.", "The crystal lies 6 meV per atom above another structure of this formula, one built by analogy with a form of LuRhIn, in space group Pnma."]}, "run_times": {"this_property": ["Our DFT code, r²SCAN single point with independent-particle optics (9 atoms, 396 k-points, 87 empty bands): 47 min on 4 vCPUs (AMD EPYC)."]}}